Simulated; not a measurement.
{"formula": "CeCuGe", "space_group": "P6_3/mmc", "property": "plasma frequency and Fermi velocity", "method": {"name": "r²SCAN", "program": "The DFT code and BoltzTraP2 26.3.1", "known_error": "In our tests on 28 metals, its plasma frequencies missed the measured ones by 13% in the median and were mostly too high, most of all in the magnets Fe and FeSn, at 1.7 and 2.6 times the measured."}, "notes": ["BoltzTraP2 interpolated the bands from 864 irreducible k-points. The sums over the Fermi surface are at 300 K, without spin–orbit coupling. The plasma frequency is Drude's, unscreened. All electrons are taken to have one mean free path λ, which isn't calculated. Correlations that make electrons heavier are left out.", "These are the figures of the magnetic order that is given, and can change much with that order.", "Where Ce's 4f states lie at the Fermi level, their correlation can make the real velocity and plasma frequency far lower.", "The remaining notes are on the crystal's structure and ground state.", "r²SCAN leaves the 4f electron of trivalent Ce at the Fermi level, which can make an insulator a metal. A partly filled 4f shell has several states in r²SCAN, and a calculation can end in one that is up to 0.1 eV per atom above the lowest.", "r²SCAN can give a metal moments that are too large, or that the real one lacks, and can choose the wrong order."], "caution": "Some of these results are doubtful; see the notes after them.", "values": {"plasma_frequency_eV": 1.47, "rms_fermi_velocity_1e5_m_per_s": 3.02, "resistivity_times_mean_free_path_1e-16_ohm_m2": 84.5, "lowest_plasma_frequency_eV": 0.73, "highest_plasma_frequency_eV": 1.73, "resistivity_times_mean_free_path_along_best_axis_1e-16_ohm_m2": 64.3, "resistivity_times_mean_free_path_along_worst_axis_1e-16_ohm_m2": 227, "spin_polarisation_of_current_percent": 2}, "structure": {"cell": {"a": 4.264, "c": 8.068}, "sites": [["Ce", "2a", 0, 0, 0], ["Cu", "2c", "1/3", "2/3", 0.25], ["Ge", "2d", "1/3", "2/3", 0.75]], "relaxed_in": "r²SCAN", "starting_structure": "a measured one from the Crystallography Open Database"}, "ground_state": {"method": "r²SCAN", "program": "dft", "energy_above_hull_meV_per_atom": 0, "magnetic_order": "ferromagnetic", "kind_of_order_is_decided_in_this_method": false}, "notes_on_the_results": {"notes": ["The plasma frequency is 1.73 eV in the ab plane and 0.73 along c, with a root mean square of 1.47.", "The resistivity times λ is 64.3 × 10⁻¹⁶ Ω m² in the ab plane and 227 along c, with a harmonic mean of 84.5.", "The mean plasma frequency is 1.05 eV for the majority spin and 1.03 eV for the minority spin, which add in squares. In these sums the two spins have 0.16 and 0.03 states per eV and atom, with root-mean-square velocities of 2.33 and 5.59 × 10⁵ m/s. With one relaxation time, the current's spin polarisation is 2%, in favour of the majority spin.", "In this method it has few carriers, whose number rests on a slight overlap of the bands, so these figures are only rough.", "The remaining notes are on the crystal's structure and ground state.", "Learned potentials relaxed some other structures of this formula and put them higher, and DFT didn't calculate them, so one may still be lower.", "The magnetic order is undecided, since the lowest states are too close to rank with confidence."]}, "run_times": {"this_property": ["r²SCAN single point with band energies (6 atoms, 864 k-points, bands at 64 k-points, spin-polarised): 2.1 min on 4 vCPUs (AMD EPYC).", "r²SCAN single point with band energies, 6 runs (6 atoms, 864 k-points, spin-polarised): from 45 s (bands at 320 k-points) to 69 s (bands at 864 k-points) on 16 vCPUs (AMD EPYC), summing to 5.2 min.", "BoltzTraP2, band interpolation and Boltzmann transport, 4 runs (6 atoms, 14 bands): from 6 s (64 irreducible k-points) to 18 s (864 irreducible k-points) on 4 vCPUs (AMD EPYC), summing to 42 s.", "Together these used 95 vCPU-minutes."]}}